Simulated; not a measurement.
{"molecule": "WClBr3", "what": "The cross section and rate for the ionisation of tribromochlorotungsten by electrons, with its polarisability, in the gas", "formula": "Br3ClW", "about": "Each species is calculated as one molecule in vacuum, in its lowest form found. Molecules are chosen to fill series, and some have never been made.", "series": ["The ions of MClBr3, in the gas", "The ions of WClₙBr3, in the gas", "The ions of WCl₄₋ₙBrₙ, in the gas", "The ions of WClBrₙ, in the gas"], "method": {"structure": "The lowest form found of the neutral, a triplet, from starts that the learned potential OrbMol-v2 proposed. It was relaxed in ωB97X-D3(BJ), in PySCF.", "cross_section": "The binary-encounter-Bethe (BEB) model of Kim and Rudd (Phys. Rev. A 50, 3954), a formula with no fitted constant, on the binding and kinetic energies of Hartree–Fock orbitals from PySCF 2.15.1. Those are in def2-TZVP. The level with the largest share (86%) of the orbital that ωB97X-D3(BJ)'s ion lacks is moved to ωB97M-V's vertical ionisation energy, as is any that lies above that, and the others keep Hartree–Fock's energies, which are often too deep. The rates depend strongly on those levels, so they're rougher than the peak. It's the total over all the ions that a collision gives, but leaves out excitation followed by autoionisation. Orbitals of like energies are listed together. Atoms beyond Ne have that basis uncontracted, and SBKJC core potentials, after Huo and Kim (Chem. Phys. Lett. 319, 576). Ionisation from those cores is left out.", "on_G₀W₀'s_levels": "The same sum, on ωB97X-D3(BJ)'s orbitals in that basis, with their binding energies from PySCF's G₀W₀ (density-fitted, by analytic continuation), and with no level moved. Each estimates a band of the photoelectron spectrum, without spin–orbit coupling, though beyond about 20 eV a real band often breaks up into satellites. Levels that DFT puts deeper than 40 eV only keep DFT's energies, and are marked so. A level's make-up is Löwdin's, in the free atoms' orbitals. Each spin has levels of its own, which only roughly stand for the ion's multiplets.", "dipole_and_polarisability": "ωB97M-V without its VV10 term, in PySCF, with all electrons in x2c-TZVPPall and diffuse functions. The polarisability is the electronic part alone, from the dipole in small static fields."}, "checks_against_measurements": ["On 1 measured peak cross section of a transition metal's compound, BEB on Hartree–Fock's levels is off by 0.30 Å² (2.0%), but that is too few to judge. BEB on G₀W₀'s levels is off by 9.7%.", "The rates, and the cross sections away from the peak, aren't checked.", "On 23 measured first photoelectron bands of transition metals' compounds (mostly closed shells), G₀W₀ is off by a mean of 0.25 eV (2.6%) and at most 0.7 eV, which passes the limit of 5% that was set beforehand. Their deeper levels aren't checked.", "On 16 measured polarisabilities (of hydrides, halides, three metallocenes and OsO4), ωB97M-V is off by a mean of 0.31 Å³ (3.6%), which passes the limit of 6% that was set beforehand, as do its trends. It had no case like this one, so this counts as unchecked."], "vertical_ionisation_energy_eV": {"ωB97M-V": 8.25, "PBE0-D3(BJ)": 8.04, "r²SCAN-D4": 7.88, "B2GP-PLYP-D3(BJ)": 7.81, "CCSD(T)": 7.98}, "Hartree–Fock_orbitals_[binding_eV,kinetic_eV,electrons]": [[10.2, 35.8, 2, "moved to the ionisation energy"], [11.5, 18.8, 1], [11.8, 19.0, 3], [12.2, 19.5, 2], [12.8, 17.3, 4], [13.6, 21.8, 4], [14.1, 23.8, 4], [14.4, 22.2, 2], [15.4, 24.6, 2], [15.8, 31.8, 2], [28.5, 14.3, 6], [30.1, 15.6, 2], [54.9, 50.3, 3], [58.4, 49.6, 3], [95.8, 37.0, 1], [98.2, 36.4, 1]], "BEB_cross_section_Å²": {"10 eV": 0.346, "12 eV": 0.786, "15 eV": 3.05, "20 eV": 7.93, "30 eV": 13.8, "50 eV": 18.0, "70 eV": 18.5, "100 eV": 17.6, "200 eV": 13.5, "500 eV": 7.69, "1000 eV": 4.6}, "its_peak": {"eV": 66, "Å²": 18.5}, "BEB_rate_coefficient_for_Maxwellian_electrons_m³_per_s": {"kT = 2 eV": {"value": 5.9e-16, "with_the_methods'_highest_and_lowest_ionisation_energies": [5.9e-16, 7.1e-16]}, "kT = 3 eV": {"value": 4.4e-15, "with_the_methods'_highest_and_lowest_ionisation_energies": [4.4e-15, 4.9e-15]}, "kT = 5 eV": {"value": 2.8e-14, "with_the_methods'_highest_and_lowest_ionisation_energies": [2.8e-14, 2.9e-14]}, "kT = 10 eV": {"value": 1.4e-13, "with_the_methods'_highest_and_lowest_ionisation_energies": [1.4e-13, 1.4e-13]}}, "on_G₀W₀'s_levels": {"G₀W₀_levels_[binding_eV,kinetic_eV,electrons,make-up]": [[8.2, 40.5, 2, "49% W 5d, 41% Br 4p"], [10.8, 19.1, 1, "100% Br 4p"], [11.0, 19.5, 3, "90% Br 4p"], [11.3, 19.9, 2, "83% Br 4p"], [11.9, 17.9, 4, "84% Br 4p"], [12.3, 20.4, 2, "60% Br 4p, 35% Cl 3p"], [12.6, 22.0, 2, "50% Br 4p, 33% Cl 3p"], [12.9, 24.7, 4, "53% Br 4p, 28% W 5d"], [13.3, 23.2, 2, "64% Br 4p"], [13.3, 26.1, 2, "43% W 5d, 35% Cl 3p"], [14.2, 24.3, 2, "64% Cl 3p"], [24.3, 14.6, 6, "90% Br 4s"], [25.2, 15.4, 2, "82% Cl 3s"], [50.1, 50.1, 3, "99% W 5p", "DFT's"], [51.5, 49.8, 3, "99% W 5p", "DFT's"], [86.6, 37.2, 2, "98% W 5s", "DFT's"]], "BEB_cross_section_Å²": {"10 eV": 0.34, "12 eV": 1.08, "15 eV": 4.53, "20 eV": 10.1, "30 eV": 16.6, "50 eV": 20.9, "70 eV": 21.3, "100 eV": 20.0, "200 eV": 15.1, "500 eV": 8.55, "1000 eV": 5.1}, "its_peak": {"eV": 63, "Å²": 21.4}, "BEB_rate_coefficient_for_Maxwellian_electrons_m³_per_s": {"kT = 2 eV": 7.7e-16, "kT = 3 eV": 5.9e-15, "kT = 5 eV": 3.6e-14, "kT = 10 eV": 1.7e-13}, "agreement": "Its first level, at 8.18 eV, is 1% below ωB97M-V's vertical ionisation energy without its spin–orbit shift. Its peak is 15% above that on Hartree–Fock's levels, and its rate at kT = 3 eV is 32% above theirs."}, "in_ωB97M-V": {"dipole_moment_D": 0.05, "mean_polarisability_Å³": 18.9}, "atoms_in_ωB97X-D3(BJ)_Å": "W 0.000 0.000 0.000; Cl 0.431 -2.044 -0.806; Br -2.327 0.236 0.441; Br 0.649 1.663 -1.574; Br 1.200 0.361 2.023", "run_times": ["ωB97X-D3(BJ) relaxations of a neutral species, with its vibrations, and its single points in four functionals and with spin–orbit coupling, and its ions at that structure, its Hartree–Fock orbitals and its dipole in small fields, in PySCF (5 atoms): 3,060 s on 8 vCPUs (AMD EPYC).", "ωB97X-D3(BJ) single points of a neutral and its cation, with the neutral's Hartree–Fock orbitals and G0W0 levels, in PySCF (5 atoms): 176 s on 8 vCPUs (AMD EPYC)."]}